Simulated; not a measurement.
{"material": "amorphous SiO₂/largely crystalline HfO₂ with an oxide layer of 75% P and 25% Y", "family": "dipole layers between amorphous silica and largely crystalline hafnia", "design": {"dopant": "P", "codopant": "Y", "share": 25}, "added_cations_1e14_per_cm2": {"P": 5.44, "Y": 1.81}, "method": "Learned potentials made this structure. NEP89 quenched the two films, and PET-MAD relaxed them, and then, with every mass set to 25 u, melted the middle of the stack at 5000 K, held it at 3200 K for 4.5 ps, cooled it to 1400 K in 9 ps and then to 100 K, and relaxed it. r²SCAN at 500 eV (PAW, Γ point, dipole correction) then relaxed it for up to 12 steps, towards 0.12 eV/Å. Atoms tagged 0 stayed where the potentials put them, and those tagged 2 moved as one body. The undoped stacks' and crystalline oxides' values were calculated beforehand in the DFT code, with the same PAW files. A threshold shift is the vacuum step of a blank, which is the same stack with a layer of HfO₂, less this stack's. Each film's order is measured by the strongest Bragg peak of its outermost 12 cations, which is 1 in a perfect crystal. With only that many atoms, even a glass has a sizeable peak by chance. They are mostly atoms that are held during the melt, so either film can be less ordered nearer the layer. A cell counts only if a chain of bonds to oxygen joins the silica to the hafnia. By our own rule, a bond is within 1.25 times the sum of two covalent radii, or 3.1 Å for Ag, Cd, Hg, Tl, Pb, Bi and Po. This test wasn't applied to the blank's cells, or to those of the check against measurements. In trials with P alone, no chain of bonds joined the silica to the hafnia in 3 of 16 cells. The shift of such a cell is that of two separate faces with the oxide between them, and not of a bonded gate stack.", "check_against_measurements": "This method missed its check: for six elements, differences between mean shifts were 0.32 V off, where 0.25 was allowed and predicting no change gives 0.44. That supports a large change's direction, and not its size. The other quantities are unchecked. No measured shift was compared for P. Measured with Y alone, in other stacks: −0.14 V for 0.1 nm of its oxide, and −0.22 V for 0.7 nm (Zheng et al., IEEE Transactions on Electron Devices, 2022).", "limits": "There is no silicon channel, gate metal or fixed charge, and the layer was put at the interface by hand. The potentials have no explicit long-range electrostatics. PET-MAD's energies favour large dipoles more than r²SCAN's do, so it probably exaggerates differences between layers. The slab's free faces can set its gap. The melt's height is fixed by an assumed volume for each oxide, which the added thickness mostly repeats.", "zero_of_the_shifts": "The blank only adds HfO₂ to HfO₂, which should shift nothing, yet its vacuum step lies 0.26 ± 0.05 V from that of the stack with no layer, for an unknown cause. So the zero of these shifts is unsure by about that much, and those from the blank were mostly more negative than the measured ones.", "threshold_shift_of_all_cells_V": {"mean": -0.42, "standard_error": 0.111, "cells": 114, "mean_from_the_stack_with_no_layer": -0.139}, "r2SCAN": {"vacuum_step_hafnia_less_silica_eV": -0.38, "slab_gap_eV": 3.813, "highest_filled_state_shares": {"O": 0.95, "Si": 0.0, "Hf": 0.05, "P": 0.0, "Y": 0.0}, "lowest_empty_state_shares": {"O": 0.61, "Si": 0.37, "Hf": 0.0, "P": 0.01, "Y": 0.0}, "threshold_shift_V": -0.075, "largest_force_left_eV_per_angstrom": 0.099, "dopants": {"P": {"effective_coordination_number": 3.92, "oxygen_bond_angstrom": 1.535, "share_of_its_oxygens_on_Si": 0.42, "share_of_its_oxygens_on_Hf": 0.33}, "Y": {"effective_coordination_number": 4.76, "oxygen_bond_angstrom": 2.221, "share_of_its_oxygens_on_Si": 0.2, "share_of_its_oxygens_on_Hf": 0.3}}, "strongest_Bragg_peak_of_the_outermost": {"Hf": 0.93, "Si": 0.61}, "fewest_bonds_to_cut_to_part_the_films": 5, "Si_O_Si_bridges": 41, "oxygens_on_one_Si": 14, "O_O_bonds": 0}, "structure_from_the_learned_potentials": {"cell_angstrom": [10.5, 10.5, 30.0], "elements": "O O Si Si Si O O O Si O O Si O O Si O Si O Si Si O O O O O Si O Si O O O O Si O Si Si O O Si O O O O Si O O O O O O Si O O Si O O O O O O Si O Si O Si Si O O O Si Si O O O O O O O Hf O O Hf O Hf O Hf Hf O Hf O Hf Hf O O Hf O O O Hf O O O O O O Hf O O Hf O O Hf O O Hf O Hf O Hf O Hf Hf Hf O Hf O Hf O O O Hf O O O O O O O O O Hf O O Hf O P O O O P O O P O O Y O O O O O O P O Y O P P O O", "tags": "11100011100110011011101000011110000000100010011110101111001111101011100022111121112122111221121122212221122111211111211112212211121212112211111211111111111111111111111111", "positions_angstrom": [[3.5, 9.874, 10.018], [9.66, 0.62, 10.425], [1.256, 6.748, 10.873], [5.177, 0.056, 6.754], [10.236, 8.836, 7.14], [8.065, 0.122, 8.454], [3.099, 3.101, 11.686], [9.965, 1.068, 12.908], [7.163, 3.471, 11.456], [1.141, 4.42, 7.534], [4.697, 5.555, 5.574], [1.846, 3.87, 10.959], [1.136, 9.072, 16.768], [2.021, 5.082, 5.169], [1.091, 3.98, 5.968], [2.466, 7.837, 11.04], [3.939, 5.847, 15.194], [6.965, 6.523, 6.717], [9.011, 9.952, 9.553], [5.925, 5.14, 9.499], [1.192, 6.518, 9.27], [5.476, 10.496, 8.317], [8.489, 6.742, 9.137], [4.266, 1.364, 6.355], [8.49, 2.088, 6.725], [3.159, 6.142, 5.7], [2.283, 10.496, 5.384], [3.81, 0.56, 8.924], [1.527, 5.334, 11.626], [0.584, 2.846, 11.023], [6.146, 6.728, 9.929], [9.384, 10.019, 6.344], [2.674, 8.983, 5.898], [4.204, 9.258, 6.475], [2.622, 1.268, 6.368], [8.585, 3.684, 6.381], [8.774, 4.814, 7.561], [2.877, 6.382, 7.287], [9.891, 1.811, 11.473], [6.706, 0.15, 6.148], [2.934, 7.616, 5.016], [1.292, 8.655, 6.729], [1.596, 10.183, 11.671], [8.154, 0.487, 6.875], [1.854, 2.555, 5.789], [8.004, 8.934, 10.38], [2.446, 4.33, 9.494], [8.083, 6.756, 11.794], [7.221, 4.32, 10.065], [9.471, 7.399, 6.948], [4.442, 3.002, 10.785], [7.084, 4.106, 5.79], [9.803, 5.665, 13.327], [10.258, 1.6, 14.394], [8.533, 2.692, 11.571], [4.25, 6.119, 16.815], [10.009, 3.853, 5.534], [5.543, 4.683, 7.937], [4.122, 7.224, 14.309], [10.448, 7.41, 11.605], [7.628, 7.355, 10.333], [8.799, 1.886, 15.219], [3.776, 8.787, 14.054], [2.164, 1.002, 7.927], [6.443, 4.062, 14.24], [2.068, 5.464, 8.35], [0.596, 2.915, 14.256], [4.129, 1.98, 9.565], [5.838, 2.496, 11.444], [8.352, 6.4, 7.58], [6.032, 5.204, 6.464], [10.206, 9.215, 8.721], [9.373, 3.357, 23.34], [1.867, 10.218, 22.721], [9.899, 1.844, 21.409], [2.465, 5.326, 15.031], [2.801, 0.427, 16.171], [7.82, 4.964, 17.788], [3.309, 8.618, 23.17], [10.089, 6.856, 19.337], [7.496, 4.725, 21.114], [0.269, 8.739, 18.633], [9.951, 8.702, 24.984], [5.901, 3.755, 22.037], [1.898, 1.623, 24.646], [3.078, 1.582, 22.983], [5.592, 7.439, 17.871], [4.94, 5.711, 22.13], [4.914, 10.423, 16.729], [4.127, 3.4, 23.136], [8.684, 1.439, 23.135], [0.535, 0.121, 21.042], [3.173, 8.079, 21.233], [6.808, 4.774, 23.88], [6.02, 10.488, 21.867], [4.871, 2.958, 20.621], [9.764, 7.052, 23.099], [7.21, 7.765, 24.911], [5.935, 6.638, 23.959], [5.492, 8.757, 19.726], [9.878, 10.193, 22.844], [1.502, 3.574, 22.846], [1.978, 8.67, 24.8], [0.442, 8.619, 20.935], [4.056, 8.7, 17.585], [0.624, 6.944, 24.56], [1.721, 6.833, 22.861], [2.05, 1.84, 21.162], [5.958, 7.233, 21.001], [2.228, 4.979, 20.582], [1.89, 5.049, 24.869], [3.504, 2.061, 19.57], [3.711, 3.623, 18.334], [6.84, 0.584, 20.104], [7.678, 9.528, 19.338], [9.297, 6.174, 16.103], [8.717, 5.261, 23.101], [6.926, 6.792, 16.292], [0.618, 3.414, 20.945], [4.837, 6.291, 19.402], [1.148, 6.826, 20.815], [3.021, 5.194, 23.16], [0.509, 3.406, 24.54], [2.084, 7.439, 19.045], [8.38, 8.561, 23.506], [9.893, 1.441, 24.828], [3.481, 9.279, 19.547], [10.083, 5.196, 21.371], [7.322, 7.13, 19.341], [7.377, 10.355, 23.504], [3.175, 5.425, 18.609], [9.914, 5.232, 24.881], [1.341, 2.693, 18.986], [5.394, 8.409, 22.722], [7.414, 6.846, 22.503], [7.48, 8.95, 21.321], [3.939, 6.785, 24.221], [4.305, 0.042, 23.408], [4.201, 0.636, 18.421], [9.58, 10.198, 19.623], [8.626, 5.543, 19.637], [6.803, 2.01, 22.491], [4.106, 0.299, 20.921], [0.685, 10.291, 24.434], [6.513, 1.33, 16.436], [1.69, 10.021, 15.72], [7.574, 4.539, 15.342], [2.214, 9.121, 14.534], [0.435, 0.314, 15.203], [9.375, 6.955, 12.694], [6.912, 4.443, 12.753], [4.812, 9.662, 14.874], [0.512, 3.649, 18.067], [5.058, 4.748, 14.651], [10.454, 3.155, 16.787], [0.454, 4.805, 15.126], [6.554, 9.247, 17.339], [3.847, 9.224, 12.452], [1.282, 4.953, 17.764], [7.457, 10.451, 14.583], [6.554, 2.409, 14.258], [1.699, 10.237, 19.36], [2.744, 9.361, 11.326], [9.907, 3.941, 19.154], [8.233, 8.656, 15.682], [4.73, 4.557, 10.387], [7.935, 5.603, 16.419], [7.33, 1.348, 15.142], [9.05, 8.839, 17.616], [9.104, 8.054, 13.692]]}, "structure_after_r2SCAN": {"cell_angstrom": [10.5, 10.5, 30.0], "elements": "O O Si Si Si O O O Si O O Si O O Si O Si O Si Si O O O O O Si O Si O O O O Si O Si Si O O Si O O O O Si O O O O O O Si O O Si O O O O O O Si O Si O Si Si O O O Si Si O O O O O O O Hf O O Hf O Hf O Hf Hf O Hf O Hf Hf O O Hf O O O Hf O O O O O O Hf O O Hf O O Hf O O Hf O Hf O Hf O Hf Hf Hf O Hf O Hf O O O Hf O O O O O O O O O Hf O O Hf O P O O O P O O P O O Y O O O O O O P O Y O P P O O", "tags": "11100011100110011011101000011110000000100010011110101111001111101011100022111121112122111221121122212221122111211111211112212211121212112211111211111111111111111111111111", "positions_angstrom": [[3.466, 9.821, 9.908], [9.673, 0.608, 10.434], [1.301, 6.791, 10.85], [5.177, 0.056, 6.754], [10.236, 8.836, 7.14], [8.065, 0.122, 8.454], [3.077, 3.12, 11.677], [10.148, 1.254, 12.863], [7.176, 3.501, 11.433], [1.141, 4.42, 7.534], [4.697, 5.555, 5.574], [1.849, 3.902, 10.934], [1.537, 9.46, 16.675], [2.021, 5.082, 5.169], [1.091, 3.98, 5.968], [2.524, 7.846, 11.094], [4.226, 6.132, 15.098], [6.965, 6.523, 6.717], [9.013, 9.954, 9.554], [5.916, 5.14, 9.499], [1.235, 6.557, 9.25], [5.476, 10.496, 8.317], [8.478, 6.743, 9.133], [4.266, 1.364, 6.355], [8.49, 2.088, 6.725], [3.159, 6.142, 5.7], [2.283, 10.496, 5.384], [3.805, 0.566, 8.912], [1.542, 5.37, 11.604], [0.566, 2.911, 10.868], [6.136, 6.729, 9.922], [9.384, 10.019, 6.344], [2.674, 8.983, 5.898], [4.204, 9.258, 6.475], [2.622, 1.268, 6.368], [8.585, 3.684, 6.381], [8.774, 4.814, 7.561], [2.877, 6.382, 7.287], [9.916, 1.867, 11.4], [6.706, 0.15, 6.148], [2.934, 7.616, 5.016], [1.292, 8.655, 6.729], [1.725, 10.225, 11.703], [8.154, 0.487, 6.875], [1.854, 2.555, 5.789], [7.976, 8.952, 10.347], [2.476, 4.351, 9.478], [8.104, 6.825, 11.774], [7.213, 4.307, 10.015], [9.471, 7.399, 6.948], [4.44, 3.011, 10.812], [7.084, 4.106, 5.79], [9.87, 5.805, 13.264], [10.57, 1.873, 14.279], [8.53, 2.69, 11.518], [4.522, 6.488, 16.694], [10.009, 3.853, 5.534], [5.543, 4.683, 7.937], [4.512, 7.47, 14.189], [10.462, 7.48, 11.478], [7.61, 7.374, 10.315], [9.153, 2.177, 15.159], [4.114, 9.014, 13.928], [2.164, 1.002, 7.927], [6.687, 4.302, 14.197], [2.068, 5.464, 8.35], [0.902, 3.183, 14.065], [4.139, 1.96, 9.606], [5.836, 2.546, 11.496], [8.352, 6.4, 7.58], [6.032, 5.204, 6.464], [10.206, 9.215, 8.721], [9.702, 3.894, 23.174], [2.196, 10.754, 22.556], [10.233, 2.369, 21.241], [2.736, 5.676, 14.872], [3.171, 0.786, 15.92], [8.074, 5.33, 17.68], [3.638, 9.154, 23.004], [10.386, 7.359, 19.202], [7.817, 5.223, 20.959], [0.58, 9.219, 18.494], [10.28, 9.238, 24.819], [6.215, 4.261, 21.872], [2.227, 2.159, 24.48], [3.408, 2.118, 22.818], [5.914, 7.812, 17.713], [5.267, 6.231, 21.974], [5.226, 10.761, 16.537], [4.456, 3.936, 22.97], [9.013, 1.975, 22.97], [0.866, 0.642, 20.866], [3.554, 8.546, 21.079], [7.137, 5.31, 23.715], [6.349, 11.026, 21.692], [5.167, 3.362, 20.517], [10.093, 7.588, 22.933], [7.539, 8.301, 24.745], [6.264, 7.174, 23.794], [5.812, 9.217, 19.504], [10.207, 10.729, 22.679], [1.831, 4.11, 22.681], [2.308, 9.206, 24.634], [0.808, 9.137, 20.791], [4.377, 9.085, 17.394], [0.953, 7.48, 24.394], [2.05, 7.37, 22.695], [2.392, 2.354, 21.002], [6.25, 7.749, 20.843], [2.547, 5.491, 20.442], [2.219, 5.585, 24.703], [3.841, 2.458, 19.396], [4.048, 4.066, 18.228], [7.136, 1.088, 19.897], [7.969, 10.03, 19.146], [9.597, 6.464, 15.995], [9.046, 5.798, 22.935], [7.218, 7.104, 16.13], [0.958, 3.927, 20.785], [5.133, 6.742, 19.268], [1.433, 7.322, 20.676], [3.35, 5.731, 22.995], [0.838, 3.942, 24.375], [2.391, 7.92, 18.912], [8.709, 9.097, 23.34], [10.222, 1.977, 24.662], [3.789, 9.701, 19.363], [10.401, 5.705, 21.213], [7.626, 7.58, 19.167], [7.706, 10.891, 23.338], [3.481, 5.856, 18.497], [10.243, 5.768, 24.715], [1.659, 3.147, 18.833], [5.723, 8.946, 22.557], [7.739, 7.384, 22.329], [7.767, 9.476, 21.126], [4.268, 7.321, 24.056], [4.634, 0.578, 23.242], [4.524, 1.051, 18.199], [9.888, 10.667, 19.484], [8.93, 6.021, 19.475], [7.141, 2.533, 22.307], [4.424, 0.725, 20.726], [1.014, 10.827, 24.268], [6.922, 1.616, 16.409], [2.063, 10.336, 15.563], [7.857, 4.84, 15.223], [2.564, 9.346, 14.444], [0.807, 0.601, 15.036], [9.422, 7.073, 12.611], [7.014, 4.579, 12.651], [5.152, 9.956, 14.67], [0.838, 4.1, 17.911], [5.306, 4.961, 14.649], [10.767, 3.556, 16.655], [0.738, 5.08, 14.958], [6.874, 9.575, 17.139], [4.054, 9.307, 12.292], [1.622, 5.381, 17.571], [7.788, 10.763, 14.484], [6.86, 2.661, 14.236], [2.035, 10.737, 19.199], [2.835, 9.379, 11.297], [10.259, 4.456, 18.994], [8.518, 8.966, 15.56], [4.727, 4.56, 10.392], [8.22, 5.916, 16.29], [7.692, 1.634, 15.097], [9.397, 9.316, 17.434], [9.201, 8.225, 13.549]]}, "notes_on_the_results": {"note": "This is one small cell. Its step scatters from cell to cell by 0.6 to 1.2 V, depending on the layer, so only the mean of many is a prediction. A state's shares are as the DFT code divides it among the atoms, and another division would give other shares. In 26 of the 114 cells in the mean, cutting 3 bonds or fewer would part the two films. The other 88 have a mean shift of −0.44 ± 0.13 V."}, "run_times": ["melt and quench of 2 cells with the learned potential PET-MAD, 64 runs (170 atoms): 2,610 to 5,539 s each on 4 vCPUs (AMD EPYC, Intel Xeon).", "r²SCAN relaxation, 128 runs (170 atoms): 126 to 662 s each on 16 vCPUs (AMD EPYC, Intel Xeon).", "HSE06 single point, 3 runs (170 atoms): 481 to 887 s each on 16 vCPUs (AMD EPYC, Intel Xeon)."]}